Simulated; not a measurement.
{"formula": "Li2ZnSnS4", "space_group": "Pc", "property": "relaxed structure and formation energy", "method": {"name": "r²SCAN", "program": "dft", "known_error": "On compounds other than oxides and halides in our tests, it missed measured formation enthalpies by 0.06 eV per atom and volumes by 1.6% on average. Its competing phases and elements may have used any of our builds. Put on one zero, their energies agreed within 0.13 meV per atom in nine of ten, but about one magnetic run in fifty ended in another state."}, "notes": ["A learned potential took the relaxation's first steps, and DFT finished it. No distortion of lower symmetry was looked for, except any that an order of spins or orbitals brings, so the crystal may be unstable against one.", "The values with spin–orbit coupling rest on a further run, with no atom moved. All the others leave it out.", "The hull is built from a list of measured and predicted phases of these elements, in the same method. Most of those were relaxed by a learned potential and then loosely by DFT, which in a few left the potential's cell as it was.", "A label such as Li1 counts that element's sites, in the structure's order.", "The formation energy is relative to bcc Li, hcp Zn, grey Sn and orthorhombic S₈.", "Our list of phases has no other structure of this formula, so none was compared.", "The gap in r²SCAN is typically 20 to 30% too narrow, by our tests."], "structure": {"cell": {"a": 6.393, "b": 6.734, "c": 10.211, "beta": 128.72}, "sites": [["Li", "2a", 0, 0.1633, 0], ["Li", "2a", 0.253, 0.3346, 0.7535], ["Zn", "2a", 0.7475, 0.3263, 0.2506], ["Sn", "2a", 0.4989, 0.1724, 0.5024], ["S", "2a", 0.116, 0.1799, 0.4964], ["S", "2a", 0.3832, 0.3271, 0.2529], ["S", "2a", 0.6262, 0.1657, 0.0087], ["S", "2a", 0.866, 0.3446, 0.7487]], "relaxed_in": "r²SCAN", "before_relaxation": {"source": "a calculated one from the Materials Project", "space_group": "Pc", "cell": {"a": 6.459, "b": 6.797, "c": 10.293, "beta": 128.77}, "sites": [["Li", "2a", 0, 0.1622, 0], ["Li", "2a", 0.2481, 0.3366, 0.7562], ["Zn", "2a", 0.7499, 0.3249, 0.2539], ["Sn", "2a", 0.4988, 0.1715, 0.5036], ["S", "2a", 0.1193, 0.1804, 0.5006], ["S", "2a", 0.3837, 0.3276, 0.2545], ["S", "2a", 0.6265, 0.1662, 0.01], ["S", "2a", 0.8645, 0.3447, 0.7505]]}}, "values": {"formation_energy_eV_per_atom": -1.053, "energy_above_hull_meV_per_atom": 0, "cohesive_energy_eV_per_atom": 3.52, "band_gap_eV": 2.73, "gap_is_direct": true, "least_direct_gap_eV": 2.73, "density_g_per_cm3": 3.16, "volume_Å3_per_atom": 21.43, "magnetic_order": "none", "formation_energy_with_spin_orbit_eV_per_atom": -1.051, "band_gap_with_spin_orbit_eV": 2.72, "least_direct_gap_with_spin_orbit_eV": 2.72, "dimensions_of_bonding": 3, "is_polar": true, "nearest_neighbours_Å": {"Zn–S": 2.33, "Sn–S": 2.4, "Li–S": 2.42}, "neighbours": {"Li1 and Li2": "4 S at 2.42 to 2.46 Å [LiS₄ tetrahedron, angles 107 to 114°]", "Zn": "4 S (1 at 2.33, 2 at 2.34 and 1 at 2.35 Å) [ZnS₄ tetrahedron]", "Sn": "4 S (1 at 2.40 and 3 at 2.41 Å) [SnS₄ tetrahedron]", "S1, S2, S3 and S4": "1 Zn at 2.33 to 2.35 Å, 1 Sn at 2.40 to 2.41 Å and 2 Li at 2.42 to 2.46 Å"}, "shortest_distances_of_other_pairs_Å": {"Li–Zn": 3.85, "Li–Sn": 3.87, "Zn–Sn": 3.9, "Li–Li": 3.91}, "lowest_mixture_of_other_formulas": [{"formula": "Li2SnS3", "space_group": "Cc", "share_of_atoms": 0.75, "formation_energy_eV_per_atom": -1.052, "structure_is_by_analogy": true}, {"formula": "ZnS", "space_group": "F-43m", "share_of_atoms": 0.25, "formation_energy_eV_per_atom": -0.982, "structure_is_from": "the Materials Project"}], "energy_above_that_mixture_meV_per_atom": -18}, "measured": ["Measured: band gap 2.87 eV (powder, diffuse reflectance).", "Measured on Li2ZnSnS4 (phase not stated): density 3.173 g/cm³ (calculated from X-ray cell)."], "notes_on_the_results": {"notes": ["Through its 4 S, each Li shares corners with 4 Li (Li–S–Li 106 to 108°), 4 Zn and 4 Sn. Through its 4 S, Zn shares corners with 8 Li and 4 Sn. Through its 4 S, Sn shares corners with 8 Li and 4 Zn.", "The Li₂SnS₃ in the mixture lies 8 meV per atom below a measured form, which is in space group C2/c (COD 4002128).", "The relaxed crystal is itself among the listed phases, one from the Materials Project, and the Materials Project or the COD lists a sample in its space group.", "No moments survive from a start with parallel spins.", "The band gap is direct, at Γ."]}, "run_times": {"relaxation_and_ground_state": ["r²SCAN single point, 3 runs (16 atoms): from 18 s (3×3×3 k-mesh) to 40 s (120 k-points) on 4 vCPUs (Intel Xeon), summing to 81 s.", "r²SCAN relaxation (16 atoms, 36 k-points, 4 steps): 30 s on 4 vCPUs (Intel Xeon Platinum 8175M).", "r²SCAN single point with band energies, 2 runs (16 atoms, 36 k-points): 17 s (bands at 5 k-points) and 20 s (bands at 74 k-points) on 4 vCPUs.", "r²SCAN+SOC single point with band energies (16 atoms, 3×3×3 k-mesh, bands at 12 k-points): 57 s on 4 vCPUs (Intel Xeon 6975P-C).", "Together these used 14 vCPU-minutes."]}}